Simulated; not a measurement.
{"formula": "USb2O6", "space_group": "C2/m", "property": "surface energy and band edges", "of": {"face": "(0 0 1)", "termination": "O, with Sb at 0.37 Å beneath it as cut"}, "method": {"name": "r²SCAN+rVV10 on a slab, with HSE06 for the band edges that are marked so", "program": "dft", "known_error": "In our tests on ten faces, ionisation energies were on average 0.4 eV off in HSE06 and 0.8 in r²SCAN, and up to 1.1 and 1.7 too low (MgO), and seven faces' affinities 0.3 and 0.4 eV off on average, and up to 0.9 and 1.2; the surface energy is untested."}, "notes": ["Layers, chains or molecules can stay where the learned potential left them, with forces under the limit, so the outer atoms' moves are unsure.", "The cut breaks no bond between nearest neighbours.", "The slab is bare and stoichiometric. A learned potential (PET-OMat) chose its cut and starting positions, from which r²SCAN+rVV10 relaxed it, with its middle held. A reconstruction may have been missed.", "The remaining notes are on the crystal's structure and ground state.", "Where empty 5f levels set the gap, that in r²SCAN+rVV10 can be far narrower than a hybrid functional's, and we haven't tested it against measurement.", "With spin–orbit coupling a gap in r²SCAN+rVV10 is usually too narrow, so it needn't be nearer the real one than the gap without."], "caution": "Some of these results are doubtful; see the notes after them.", "values": {"surface_energy_J_per_m2": 0.3, "cleavage_energy_meV_per_A2": 36.8, "ionisation_energy_eV": 5.87, "electron_affinity_eV": 4.46, "ionisation_energy_hse06_eV": 6.13, "electron_affinity_hse06_eV": 3.53, "gap_at_face_eV": 1.42, "tensile_surface_stress_averaged_over_directions_N_per_m": 0.0, "outer_atoms_move_out_from_slab_middle_A": {"O": -0.07}}, "structure": {"cell": {"a": 13.542, "b": 3.975, "c": 5.054, "beta": 103.96}, "sites": [["U", "2a", 0, 0, 0], ["Sb", "4i", 0.3085, 0, 0.2646], ["O", "4i", 0.0837, 0, 0.3402], ["O", "4i", 0.1962, 0, 0.9039], ["O", "4i", 0.4321, 0, 0.1277]], "relaxed_in": "r²SCAN+rVV10", "starting_structure": "a measured one from the Crystallography Open Database", "slab": {"atoms": 45, "thickness_A": 24.5, "surface_cell": {"a": 3.98, "b": 7.06, "gamma": 73.6}}}, "ground_state": {"method": "r²SCAN+rVV10", "program": "dft", "energy_above_hull_meV_per_atom": 7, "magnetic_order": "none"}, "notes_on_the_results": {"notes": ["Those differ slightly, which adds to the error of any difference between the runs, and can by itself fail a check.", "The band edges in HSE06 rest on its gap for the crystal, of 2.60 eV. Spin–orbit coupling, which is left out, may narrow this gap, as it does those of UO₃'s forms by 0.4 to 1.0 eV (Wei et al., 2025). Without it, HSE06's gaps for four of those are 0.3 to 1.3 eV wider than the measured ones.", "The values leave out spin–orbit coupling, which takes the crystal's gap from 1.42 to 1.24 eV, and can move both band edges."]}, "run_times": {"this_property": ["The learned potential PET-OMat, first guess at the structure, which DFT may not use (9 atoms): 11 s on 4 vCPUs (Intel Xeon).", "The learned potential PET-OMat, screening and relaxations of candidate slabs, 3 runs (at most 128 atoms): from 70 s (1 face) to 4.2 min (15 faces) on 16 vCPUs (AMD EPYC), summing to 7.2 min.", "r²SCAN+rVV10 relaxation in a fixed cell (27 atoms, 15 k-points, cell with vacuum, 6 steps): 2.1 min on 16 vCPUs (AMD EPYC).", "r²SCAN+rVV10 single point (27 atoms, 18 k-points, cell with vacuum): 29 s on 16 vCPUs (AMD EPYC).", "r²SCAN+rVV10 single point (9 atoms, 90 k-points): 23 s on 4 vCPUs (Intel Xeon Platinum 8488C).", "r²SCAN+rVV10 relaxation in a fixed cell, 5 runs (cell with vacuum): from 23 s (36 atoms, 9 k-points, 7 steps) to 84 s (72 atoms, 10 k-points, 7 steps) on 16 vCPUs (Intel Xeon), summing to 4.2 min.", "r²SCAN+rVV10 single point, 6 runs (cell with vacuum): from 19 s (54 atoms, 12 k-points) to 60 s (72 atoms, 12 k-points) on 16 vCPUs, summing to 2.9 min.", "r²SCAN+rVV10 single point, 4 runs: from 6 s (9 atoms, 96 k-points) to 59 s (36 atoms, 4 k-points, cell with vacuum) on 4 vCPUs, summing to 2.2 min.", "r²SCAN+rVV10 single point with band energies, 3 runs (cell with vacuum): from 41 s (54 atoms, 12 k-points, bands at 20 k-points) to 90 s (72 atoms, 12 k-points, bands at 21 k-points) on 16 vCPUs (Intel Xeon), summing to 3.3 min.", "r²SCAN+rVV10 single point with band energies, 2 runs (9 atoms, bands at 1 k-point): 8 s (64 k-points) and 10 s (120 k-points) on 4 vCPUs (Intel Xeon).", "HSE06 single point with band energies (9 atoms, 120 k-points, bands at 2 k-points): 87 s on 16 vCPUs (AMD EPYC).", "HSE06 single point, 3 runs (cell with vacuum): from 5.8 min (27 atoms, 8 k-points) to 17 min (45 atoms, 4 k-points) on 16 vCPUs (Intel Xeon), summing to 30 min.", "Together these used 14 vCPU-hours.", "These runs were for 3 cuts of its faces together."]}}